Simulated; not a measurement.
{"formula": "CaV2O6", "space_group": "C222", "property": "electric field gradients and quadrupole couplings", "method": {"name": "r²SCAN", "program": "dft", "known_error": "In our tests on 74 crystals, 83 quadrupole couplings of various elements lay typically 10% from the measured ones, and within 25% four times in five, though small ones can be far off."}, "notes": ["The gradients are for atoms at rest. Vzz is the tensor's principal value of largest size. A coupling is the size of eQVzz/h, for the isotope's tabulated quadrupole moment Q (Stone, IAEA, INDC(NDS)-0833, 2021). A site's number counts its element's sites in the structure's order.", "The remaining notes are on the crystal's structure and ground state.", "In our tests on thirteen oxides of pentavalent V, the gap in r²SCAN was from 13% narrower than the measured one to 30% wider, and more often wider."], "caution": "Some of these results are doubtful; see the notes after them.", "values": {"sites": {"Ca1": {"Vzz_1e21_V_per_m2": 2.25, "asymmetry": 0.09, "isotope": "43Ca", "quadrupole_coupling_size_MHz": 2.22, "highest_NQR_line_MHz": 0.476}, "Ca2": {"Vzz_1e21_V_per_m2": 2.71, "asymmetry": 0.32, "isotope": "43Ca", "quadrupole_coupling_size_MHz": 2.68, "highest_NQR_line_MHz": 0.567}, "V1": {"Vzz_1e21_V_per_m2": -4.18, "asymmetry": 0.49, "Vzz_axis": "along a", "isotope": "51V", "quadrupole_coupling_size_MHz": 5.26, "highest_NQR_line_MHz": 1.1}, "V2": {"Vzz_1e21_V_per_m2": 3.73, "asymmetry": 0.84, "Vzz_axis": "at 60° to its shortest bond (to O)", "isotope": "51V", "quadrupole_coupling_size_MHz": 4.69, "highest_NQR_line_MHz": 0.929}, "O1": {"Vzz_1e21_V_per_m2": -4.32, "asymmetry": 0.9, "isotope": "17O", "quadrupole_coupling_size_MHz": 2.67, "highest_NQR_line_MHz": 0.719}, "O2": {"Vzz_1e21_V_per_m2": -2.86, "asymmetry": 0.06, "isotope": "17O", "quadrupole_coupling_size_MHz": 1.77, "highest_NQR_line_MHz": 0.53}, "O3": {"Vzz_1e21_V_per_m2": -2.75, "asymmetry": 0.35, "isotope": "17O", "quadrupole_coupling_size_MHz": 1.7, "highest_NQR_line_MHz": 0.499}, "O4": {"Vzz_1e21_V_per_m2": -3.02, "asymmetry": 0.26, "isotope": "17O", "quadrupole_coupling_size_MHz": 1.87, "highest_NQR_line_MHz": 0.554}, "O5": {"Vzz_1e21_V_per_m2": 4.64, "asymmetry": 0.19, "isotope": "17O", "quadrupole_coupling_size_MHz": 2.87, "highest_NQR_line_MHz": 0.855}}}, "structure": {"cell": {"a": 7.894, "b": 12.336, "c": 7.554}, "sites": [["Ca", "2a", 0, 0, 0], ["Ca", "4h", 0, 0.2094, 0.5], ["V", "4k", 0.25, 0.25, 0.9174], ["V", "8l", 0.197, 0.4356, 0.2547], ["O", "4j", 0, 0.5, 0.2295], ["O", "8l", 0.0798, 0.2561, 0.7929], ["O", "8l", 0.1575, 0.0284, 0.7213], ["O", "8l", 0.2059, 0.352, 0.4263], ["O", "8l", 0.2315, 0.1304, 0.0548]], "relaxed_in": "r²SCAN", "starting_structure": "a guess, made by putting other elements into another crystal's structure, and relaxing or resizing it with learned potentials"}, "ground_state": {"method": "r²SCAN", "program": "dft", "energy_above_hull_meV_per_atom": 40, "magnetic_order": "none"}, "notes_on_the_results": {"notes": ["By Löwdin's projections, V1's d orbitals hold 3.24 electrons, and dxy + dx²−y² − (dxz + dyz)/2 − dz² is −0.21, with z along the axis of Vzz; V2's d orbitals hold 3.28 electrons, and dxy + dx²−y² − (dxz + dyz)/2 − dz² is +0.11, with z along the axis of Vzz. These counts move charge from anions to cations, so they compare only between sites with like neighbours, and to about 0.03 electron. A positive imbalance makes Vzz more positive, but uneven p orbitals, which aren't counted, often outweigh it.", "Where the asymmetry is near 1, Vzz's sign and axis say little.", "The remaining notes are on the crystal's structure and ground state.", "The crystal lies 40 meV per atom above another structure of this formula, one from the Materials Project in space group C2/m."]}, "run_times": {"this_property": ["r²SCAN single point with electric field gradients (27 atoms, 5×5×5 k-mesh): 19 s on 16 vCPUs (AMD EPYC).", "r²SCAN single point (27 atoms, 5×5×5 k-mesh): 24 s on 16 vCPUs (AMD EPYC).", "Together these used 11 vCPU-minutes."]}}